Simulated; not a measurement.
{"formula": "Pd8Sn2Sb", "space_group": "C2/m", "property": "Bader charges", "method": {"name": "r²SCAN, with Bader's analysis of the density", "program": "our DFT code", "known_error": "In our tests on over 100 crystals, our DFT code's and VASP's mean charges of an element differed by 0.01 e in the median, and by about 0.3 e at most, in perchlorates, where our DFT code's match a calculation with all the electrons."}, "notes": ["Sites are numbered by element in the order of the structure's list, and are given only where an element's atoms differ by 0.05 e or more.", "A Bader charge is not an oxidation state: in a salt it's usually smaller, and in an alloy it also counts how the atoms share the space.", "Our own script averages the atoms' charges, and gives any maximum of the density on a bond between two like atoms of a non-metal or metalloid to those atoms.", "Electrons between the atoms, as in an electride, count as an atom's unless the density has a maximum there.", "The values leave out spin–orbit coupling."], "structure": {"cell": {"a": 14.685, "b": 4.186, "c": 6.244, "beta": 107.31}, "sites": [["Pd", "4i", 0.0912, 0, 0.4527], ["Pd", "4i", 0.1694, 0, 0.9288], ["Pd", "4i", 0.3311, 0, 0.7648], ["Pd", "4i", 0.4707, 0, 0.2482], ["Sn", "4i", 0.3009, 0, 0.3282], ["Sb", "2a", 0, 0, 0]], "relaxed_in": "r²SCAN", "starting_structure": "a calculated one from the Alexandria database"}, "values": {"mean_charges_e": {"Pd": -0.28, "Sn": 0.82, "Sb": 0.6}, "charges_of_unlike_sites_e": {"Pd1": -0.25, "Pd2": -0.33, "Pd3": -0.3, "Pd4": -0.24}, "mean_basin_volumes_Å3": {"Pd": 16.8, "Sn": 15.8, "Sb": 17.4}}, "ground_state": {"method": "r²SCAN", "program": "our DFT code", "energy_above_hull_meV_per_atom": 42, "magnetic_order": "none"}, "run_times": {"this_property": ["Our DFT code, r²SCAN single point with Bader charges (11 atoms, 512 k-points): 26 s on 16 vCPUs (Intel Xeon)."]}}